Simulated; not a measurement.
{"property": "XPS core-level shifts at a defect", "host": "4H-SiC", "formula": "SiC", "space_group": "P6_3mc", "defect": "N on a site of C next to O on a site of C", "symbol": "N_C–O_C(+1)", "charge": 1, "series": ["Core-level shifts of O in 4H-SiC", "Core-level shifts of N in 4H-SiC", "Core-level shifts of the host's atoms around a guest on a site of C next to O on a site of C in 4H-SiC"], "method": "Every value is calculated by DFT, and not measured, in the plane-wave PAW program VASP 6.6.1. The cell has 160 sites, on a lattice from r²SCAN in our DFT code, with one mean-value k-point, a cutoff of 410 eV and the PAW files C, N, O and Si_GW. The start is the lowest state of this charge in an earlier search of many sites, shapes and spins, in r²SCAN and HSE06. Its relaxation is in the meta-GGA r²SCAN, as a closed shell. That state's bonds, charges and core levels are used to choose at most three atoms, within 5.5 Å of the defect. On that structure, r²SCAN, the screened hybrid HSE06 and the GGA PBEsol give each one's binding energy as the difference of two total energies (ΔSCF), without and with a whole core hole. Its electron leaves the cell, the valence electrons relax, and the atoms and the other core electrons are held. The hole has no spin, and there is no spin–orbit coupling. Such an energy holds a constant of the PAW file, so only its shift is given, from a reference in the same supercell. Our own code aligns each cell with the perfect one by its far atoms' core levels, and takes out the potential of a charged defect's images, as Kumagai and Oba's point charges (Phys. Rev. B 89, 195205) in the crystal's calculated static permittivity. Bader charges are from critic2, with the smooth valence density summed in the whole density's basins, so they can differ from all-electron ones. The warm-ups start from neutral atoms' density, which in a charged cell draws a harmless warning from VASP's mixer (BRMIX).", "definitions": "A positive shift is to a higher binding energy. It's that between two peaks of one sample, with one Fermi level, in the limit of few defects. A defect that moves the Fermi level also moves all the peaks together, which isn't counted. A charged defect's own potential is counted, with no screening by free carriers or by a nearby defect of the other sign. The initial-state part is from the Kohn–Sham core level in the ground state, and the screening part is the rest, which is negative where the electrons screen the hole better than at the reference. The final state is the one that an SCF with a closed shell reached, and there are no satellites, widths or intensities. Few atoms lie beside a dilute defect, so a shift doesn't show that its peak could be seen. A small v is a vacancy.", "lab_check": "This method missed its lab check, whose mark was a mean miss of 25%. On 36 shifts of a host's atom with one or two known bonds changed, r²SCAN's mean miss was 0.63 eV, or 56% of the measured shifts' mean size (59% in HSE06 and 52% in PBEsol). Of the 34 that were measured at 0.3 eV or more, it gave 33 the right sign and 1 almost no shift, but it gave the smaller shift of Si–H in silicon the wrong sign. All are lines of O, C, Si, Ge or As, so no metal's line was checked, and none was measured at a lone defect in a bulk crystal. They are of the same bond at a surface, at an interface or in a film, where its strain, screening and charge differ. Our shift was too large in 13 of the 14 where our defect was charged (mostly O–H), and too small in 15 of the 22 where it was neutral. On 6 shifts between two forms of a guest, mostly in heavily doped or implanted samples, r²SCAN's mean miss was 2.55 eV (89%), with every sign right. Most of that miss is from two shifts in SiO₂ between forms of opposite charge, which it made about 2.5 times too large.", "known_error": "In our tests in r²SCAN, a cell about twice as large moved 35 shifts at 16 charged defects by a mean 0.02 eV (1.5% of their mean size) and at most 0.08, and 12 shifts at 6 neutral ones by a mean 0.04 eV (6%) and at most 0.15, at a deep defect in silicon. A cutoff of 600 eV with harder PAW files for the light elements moved 20 shifts by a mean 0.01 eV (0.7%). Like atoms' core levels in the perfect cells differ by up to 0.04 eV, and mostly by under 0.01, so a shift of under 0.1 eV means little. Searching 61 defects again, with three times the random moves, found a lower state at 7 of their 183 stable charges (4%).", "notes": ["In our tests on a few gas molecules, the frozen core of this PAW file for Si made Si 2p shifts about 10% larger than all-electron ΔSCF's in PySCF with bonds to F or Cl, and about 20% with bonds to O."], "lines": [{"line": "O 1s", "atom": "O1", "which": "the defect's own O", "neighbours_in_r²SCAN": "3 Si at 1.79 to 1.83 Å", "Bader_charge_in_r²SCAN_e": -1.71, "against": "the line of O_C(+2) in the same crystal", "shift_eV": {"r²SCAN": -1.13, "HSE06": -1.13, "PBEsol": -1.05}, "agreement_between_methods": "The three methods agree on the sign. They span 0.08 eV, or 7% of their mean size.", "parts_in_r²SCAN_eV": {"initial_state": -1.63, "screening": 0.5}, "alignment_and_images_included_in_r²SCAN_eV": -0.34, "reference_sites_in_r²SCAN": [{"neighbours": "4 Si at 2.00 to 2.02 Å", "Bader_charge_e": -1.66}]}, {"line": "N 1s", "atom": "N2", "which": "the defect's own N", "neighbours_in_r²SCAN": "3 Si at 1.81 to 1.82 Å", "Bader_charge_in_r²SCAN_e": -2.25, "against": "the line of N_C(+1) in the same crystal", "shift_eV": {"r²SCAN": -1.28, "HSE06": -1.3, "PBEsol": -1.19}, "agreement_between_methods": "The three methods agree on the sign. They span 0.11 eV, or 9% of their mean size.", "parts_in_r²SCAN_eV": {"initial_state": -1.36, "screening": 0.08}, "alignment_and_images_included_in_r²SCAN_eV": -0.01, "reference_sites_in_r²SCAN": [{"neighbours": "4 Si at 1.91 to 1.92 Å", "Bader_charge_e": -2.29}]}, {"line": "Si 2p", "atom": "Si8", "which": "the Si whose bonds the defect changes most, or one of several such, which is on or near a site of its own, 1.8 Å from the nearest part of the defect", "neighbours_in_r²SCAN": "1 O at 1.83 Å, 2 C at 1.87 Å and 1 Si at 2.41 Å", "Bader_charge_in_r²SCAN_e": 2.06, "against": "the line of Si on the same kind of site in the perfect crystal", "shift_eV": {"r²SCAN": 0.94, "HSE06": 1.02, "PBEsol": 0.93}, "shift_from_the_mean_line_of_all_its_sites_eV": {"r²SCAN": 0.96, "HSE06": 1.04, "PBEsol": 0.95}, "agreement_between_methods": "The three methods agree on the sign. They span 0.09 eV, or 9% of their mean size.", "parts_in_r²SCAN_eV": {"initial_state": 1.16, "screening": -0.22}, "alignment_and_images_included_in_r²SCAN_eV": 0.32, "reference_sites_in_r²SCAN": [{"share": 0.5, "neighbours": "4 C at 1.88 to 1.89 Å", "Bader_charge_e": 2.74, "shift_from_the_mean_eV": -0.02}, {"is_this_atom's": true, "share": 0.5, "neighbours": "4 C at 1.89 to 1.90 Å", "Bader_charge_e": 2.73, "shift_from_the_mean_eV": 0.02}]}], "structure_in_r²SCAN": {"shape": "One O lies 0.61 Å from a 4-fold site of C, with 3 Si at 1.79 to 1.83 Å. One N lies on a 4-fold site of C, with 3 Si at 1.81 to 1.82 Å. Those two atoms are 2.84 Å apart. Of the host's other atoms, these have drawn together: Si–Si from 3.08 to 2.41 Å. The site of C that holds O is of kind 2 of 2, which has 4 Si at 1.89 Å in the perfect crystal. The site of C that holds N is of kind 2 of 2, which has 4 Si at 1.89 Å in the perfect crystal.", "largest_force_eV_per_Å": 0.03, "triplet_above_the_closed_shell_at_this_structure_and_k_point_eV": 2.52, "nearest_and_most_shifted_atoms": {"columns": "atom, x, y and z (Å from the defect's middle), Bader charge (e), and initial-state shift (eV; C 1s, N 1s, O 1s and Si 2p) from its own site in the perfect crystal, or for one of the defect's own atoms from its reference", "rows": ["O1 -0.584 -1.292 -0.102 -1.71 -1.63", "N2 0.584 1.292 0.102 -2.25 -1.36", "Si3 0.578 -2.332 0.770 +2.80 +1.24", "Si4 -1.004 -1.415 -1.841 +2.82 +1.22", "Si5 1.990 0.376 0.770 +2.80 +0.69", "Si6 0.478 1.254 -1.703 +2.81 +0.69", "Si7 0.448 2.972 0.774 +2.80 +0.64", "Si8 -1.584 -0.143 0.920 +2.06 +1.16", "C9 0.500 -0.507 -2.376 -2.74 +0.39", "C10 2.043 -1.408 0.153 -2.74 +0.41", "Si11 -2.841 -2.201 0.970 +2.09 +0.04", "C12 3.526 1.240 0.161 -2.74 +0.24", "C13 1.961 3.900 0.167 -2.74 +0.20", "C14 1.994 2.136 -2.354 -2.73 +0.26", "C15 -1.081 -3.195 -2.329 -2.73 +0.51", "C16 0.443 -4.076 0.162 -2.73 +0.54", "C17 -2.609 -0.573 -2.285 -2.72 +0.68", "C18 0.402 -2.311 2.643 -2.71 +0.71", "C19 -2.632 -3.979 0.203 -2.67 +0.66"]}, "references": {"N_C(+1)": "One N lies on a 4-fold site of C, with 4 Si at 1.91 to 1.92 Å. The site of C that holds N is of kind 1 of 2, which has 4 Si at 1.88 to 1.90 Å in the perfect crystal.", "O_C(+2)": "One O lies on a 4-fold site of C, with 4 Si at 2.00 to 2.02 Å. The site of C that holds O is of kind 1 of 2, which has 4 Si at 1.88 to 1.90 Å in the perfect crystal."}, "primitive_cell_Å": ["3.0779 0.0000 0.0000", "-1.5390 2.6655 0.0000", "0.0000 0.0000 10.0772"], "supercell_matrix": [[0, 4, 0], [2, -1, -1], [-5, -2, 0]], "nearest_image_Å": 12.3}, "run_times": ["r²SCAN relaxation in VASP, with core levels and a triplet's single point, 3 runs (160 atoms): 338 to 726 s each on 16 vCPUs (AMD EPYC, Intel Xeon).", "r²SCAN relaxation of the perfect cell in VASP, with core levels and Bader charges (160 atoms): 369 s on 16 vCPUs (AMD EPYC).", "r²SCAN single point in VASP, and its Bader charges in critic2, 4 runs (160 atoms): 141 to 310 s each on 16 vCPUs (AMD EPYC).", "r²SCAN single points without a core hole and with each, in VASP, from a semilocal warm-up, 5 runs (160 atoms): 234 to 752 s each on 16 vCPUs (AMD EPYC, Intel Xeon).", "HSE06 single point without a core hole, in VASP, from a semilocal warm-up, 4 runs (160 atoms): 634 to 729 s each on 16 vCPUs (AMD EPYC).", "HSE06 single point with a core hole, in VASP, from a semilocal warm-up, 9 runs (160 atoms): 397 to 940 s each on 16 vCPUs (AMD EPYC).", "PBEsol single points without a core hole and with each, in VASP, from a semilocal warm-up, 5 runs (160 atoms): 113 to 564 s each on 16 vCPUs (AMD EPYC).", "PBEsol single point without a core hole, in VASP, from a semilocal warm-up (160 atoms): 72 s on 16 vCPUs (AMD EPYC)."]}